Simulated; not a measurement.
{"material": "amorphous P₀.₆Si₀.₄O₂.₃ on GaN", "family": "amorphous insulators on GaN and silicon carbide", "design": {"channel": "GaN", "host": "P", "guest": "Si", "share": 0.4, "nitrogen": 0}, "what": "band alignment of amorphous P₀.₆Si₀.₄O₂.₃ on GaN(0001)", "method": "The line-up is the mean of 10 stacks in r²SCAN, and the insulator's edges are the median of 5 vibrating cells in dielectric-dependent PBE0. All were quenched with the learned potential PET-MAD. The channel's edges are HSE06's, with spin–orbit coupling. The code is our DFT code, but for the channel's lattice and spin–orbit shift and the permittivity, which are VASP's. The interfaces are abrupt, with no interlayer. A stack has a gap if r²SCAN gives it over 0.3 eV at its one k-point. The others are averaged in, and the barriers are unsound if they are the majority. The optical permittivity is from r²SCAN in VASP.", "check_against_measurements": {"summary": "Barriers for holes were compared with 18 photoemission values from three groups, mostly of simple oxides on GaN. A change of insulator within one group's values was 0.63 eV off, against 1.03 eV for predicting no change, but among the metal oxides alone it was hardly better than predicting no change. Barriers for electrons failed the same check (1.6 eV off, no better than no change), and oxynitrides, the interface's own dipole and the other properties are unchecked.", "properties": {"barrier for holes": {"bar": "missed, with an error in a change of 0.63 eV, where 0.5 was allowed and predicting no change gives 1.03", "least_change_taken_as_resolved": "0.65 eV"}}, "failed": {"barrier for electrons": "an error in a change of 1.63 eV, against a bar of 0.50 and 1.60 for predicting no change"}}, "known_limit": "Against 12 measured cases on GaN and SiC, ten of this method's conduction edges were within about 0.8 eV, as often high as low. MgO's was about 3 eV too low, and that of an oxide of Al and Ti 1.5 eV too high. So a change in the barrier for electrons between insulators was no better than predicting none.", "caveats": ["By our own rule, a cell is partly crystallised if its cations' strongest Bragg peak is over half a perfect crystal's. Glassy ones have 0.15 to 0.4 of it, and some lie between.", "The hybrid's gaps of these glasses can miss those of real films by about 2 eV either way. Silica's is 9.9 eV against a measured 8.9 (Afanas'ev and Stesmans, 2000), and MgO's barriers on GaN are 2.3 eV for holes and 0.1 for electrons, against a measured 1.2 and 2.8 (Supardan and colleagues, 2019)."], "percent_of_stacks_with_a_gap": 40.0, "channel_gap_ev": 3.154, "values": {"electron_barrier_ev": null, "hole_barrier_ev": null, "insulator_gap_ev": 9.516, "density_g_cm3": 1.945, "optical_permittivity": 1.968}, "standard_errors_of_sampling": {"electron_barrier_ev": 0.273, "hole_barrier_ev": 0.3, "insulator_gap_ev": 0.121, "density_g_cm3": 0.036, "optical_permittivity": 0.021}, "partly_crystallised_but_counted_with_the_rest": {"stacks": "0 of 10", "cells_of_the_glass": "0 of 5"}, "definitions": "The barrier for holes is the channel's valence edge less the insulator's, and that for electrons is the insulator's conduction edge less the channel's. By our own rule, the glass's valence edge passes over one filled level for every 20 anions, which in oxides usually puts it 0.2 to 0.7 eV under the highest, and with nitrogen can put it further. Its conduction edge passes over up to as many empty levels that are spread over fewer than ten atoms.", "notes_on_the_results": {"why_null": "Most of this design's stacks have no gap, so charge can cross their interfaces and pin the line-up. The mean barriers are left null, as are those of each stack with no gap."}, "run_times": ["r²SCAN and HSE06 on the channel's crystal in our DFT code (4 atoms): 11 s on 16 vCPUs (Intel Xeon).", "melt, quench and vibrations of the glass with PET-MAD, 6 runs (109 atoms): 1,825 to 2,871 s each on 4 vCPUs (AMD EPYC).", "r²SCAN relaxation of the glass in our DFT code, 5 runs (109 atoms): 256 to 738 s each on 16 vCPUs (Intel Xeon).", "levels of the glass in our DFT code, once with HSE06 and twice with dielectric-dependent PBE0, 5 runs (109 atoms): 315 to 502 s each on 16 vCPUs (Intel Xeon).", "r²SCAN relaxation of the glass in our DFT code, with no result: 1,311 s on 16 vCPUs (Intel Xeon).", "melt and quench of the insulator on the channel with PET-MAD, 10 runs (299 atoms): 654 to 2,004 s each on 16 vCPUs (AMD EPYC, Intel Xeon).", "r²SCAN relaxation of the stack in our DFT code, 10 runs (389 atoms): 592 to 1,245 s each on 16 vCPUs (Intel Xeon)."]}